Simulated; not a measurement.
{"formula": "Ba5YSe6", "space_group": "C2/m", "property": "orbital make-up of the electronic states", "method": {"name": "r²SCAN+rVV10, with Löwdin's projections of the states", "program": "our DFT code", "known_error": "In our tests on 61 crystals, our DFT code and VASP agreed within 0.05 eV on a centre and 1 point on a share nine times in ten, but another choice of orbitals often changes a share by 10 to 60% of itself, and typically moves a centre by 0.1 eV, or by 0.3 for an early metal's d and 0.7 for a metal's p."}, "notes": ["Our DFT code projects the states on free atoms' orbitals, made orthogonal by Löwdin's method, and our own script averages over energy, so counts and shares are approximate.", "A shell's centre is the mean energy of the middle 80% of its filled states, over all its element's atoms, and its marks are the means around their 10% and 90% points. Its count includes its share of the bonds, so a formally empty shell has one too.", "Energies are from the Fermi level, and states are counted down to −17 eV. A shell may have gaps between its marks, so its centre is a mean and needn't be a level. Weight in a distant band can pull a mark far out, and the centre too.", "Densities of states are of both spins, and are converged to about 5%, except beside narrow peaks and in dips. Those at the Fermi level are averaged over about 0.1 eV, so beside a steep edge they take in its tail.", "The rest of the states lies in shells that aren't named, such as most elements' outer s, or in no orbital, as between the atoms. Most metals' empty p shells aren't projected on, so their neighbours' counts and shares take in part of that weight.", "The empty d shell of Ba is projected on for the shares, and not for the counts.", "The d shells of Ba and Y are wide enough to take in part of the neighbours' states, so their weight in the filled states and at the Fermi level can be too high.", "These states are calculated without spin–orbit coupling, which would split Ba 5p and Se 4p."], "structure": {"cell": {"a": 7.898, "b": 13.648, "c": 7.869, "beta": 109.58}, "sites": [["Ba", "2a", 0, 0, 0], ["Ba", "4g", 0, 0.3284, 0], ["Ba", "4h", 0, 0.1655, 0.5], ["Y", "2d", 0, 0.5, 0.5], ["Se", "4i", 0.2735, 0, 0.7361], ["Se", "8j", 0.2307, 0.3466, 0.7322]], "relaxed_in": "r²SCAN+rVV10", "starting_structure": "a calculated one from the Alexandria database"}, "values": {"filled_shells": {"Ba 5p": {"electrons_per_atom": 6.0, "centre_eV": -14.47, "lower_mark_eV": -15.2, "upper_mark_eV": -13.3}, "Y 4d": {"electrons_per_atom": 1.8, "centre_eV": null, "lower_mark_eV": null, "upper_mark_eV": -1.1}, "Se 4p": {"electrons_per_atom": 5.3, "centre_eV": -3.76, "lower_mark_eV": -4.6, "upper_mark_eV": -3.1}}, "states_at_the_fermi_level_per_eV_per_atom": 0.23, "mean_states_per_eV_per_atom_in_ranges_from_the_fermi_level": {"−1.5 to 0 eV": 0.056, "−0.3 to 0 eV": 0.18, "0 to 0.3 eV": 0.28, "0 to 1.5 eV": 0.52}, "shares_at_the_fermi_level_percent": {"Ba 5d": 72, "Y 4d": 18, "Se 4p": 6, "the rest": 4}, "states_at_the_fermi_level_per_eV_per_atom_of_its_element": {"Ba 5d": 0.4, "Y 4d": 0.49, "Se 4p": 0.025}}, "ground_state": {"method": "r²SCAN+rVV10", "program": "our DFT code", "energy_above_hull_meV_per_atom": 26, "magnetic_order": "none"}, "notes_on_the_results": {"notes": ["Part of Y 4d lies far down, among the s bands, which pull its lower mark down to −11.8 eV, and can pull its centre too, which comes out at −4.32 eV, so neither is given as a value.", "Within 1.5 eV of the Fermi level the density of states, per eV and atom and averaged over about 0.1 eV, is highest (0.76) at +1.40 eV. Unaveraged, it is under 0.002, as in a gap or a very light band, from about −2.75 to −0.60 eV.", "The remaining notes are on the crystal's structure and ground state.", "The ground state's Fermi level lies about 0.6 eV above a gap of about 2.1 eV, with 1 electron between them for every 12 atoms."]}, "run_times": {"this_property": ["Our DFT code, r²SCAN+rVV10 single point with density of states, 2 runs (12 atoms, 180 k-points, 900-point k-mesh for the density of states): 71 to 76 s each on 16 vCPUs (AMD EPYC).", "Of these, the runs added for the analysis of the shells (methods run: r²SCAN+rVV10) used 20 vCPU-minutes.", "Of these, the runs added for the analysis of the Fermi level (methods run: r²SCAN+rVV10) used 19 vCPU-minutes.", "A calculation may also rest on runs that weren't added for it."]}}